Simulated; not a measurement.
{"formula": "Ca3Pd20Si6", "space_group": "Fm-3m", "property": "plasma frequency and Fermi velocity", "method": {"name": "r²SCAN", "program": "The DFT code and BoltzTraP2 26.3.1", "known_error": "In our tests on 28 metals, its plasma frequencies missed the measured ones by 13% in the median and were mostly too high, most of all in the magnets Fe and FeSn, at 1.7 and 2.6 times the measured."}, "notes": ["BoltzTraP2 interpolated the bands from 5456 irreducible k-points. The sums over the Fermi surface are at 300 K, without spin–orbit coupling. The plasma frequency is Drude's, unscreened. All electrons are taken to have one mean free path λ, which isn't calculated. Correlations that make electrons heavier are left out."], "values": {"plasma_frequency_eV": 3.11, "rms_fermi_velocity_1e5_m_per_s": 3.9, "resistivity_times_mean_free_path_1e-16_ohm_m2": 21.1}, "structure": {"cell": {"a": 12.225}, "sites": [["Ca", "4a", 0, 0, 0], ["Ca", "8c", 0.25, 0.25, 0.25], ["Pd", "32f", 0.3848, 0.3848, 0.3848], ["Pd", "48h", 0, 0.1727, 0.1727], ["Si", "24e", 0.2675, 0, 0]], "relaxed_in": "r²SCAN", "starting_structure": "a calculated one from the Alexandria database"}, "ground_state": {"method": "r²SCAN", "program": "dft", "energy_above_hull_meV_per_atom": 0, "magnetic_order": "none"}, "notes_on_the_results": {"notes": ["On their own k-mesh, these sums have 0.38 states per eV and atom at the Fermi level."]}, "run_times": {"this_property": ["r²SCAN single point with band energies, 32 runs (29 atoms, 5×5×5 k-mesh): from 10 s (bands at 16 k-points) to 4.9 min (bands at 320 k-points) on 16 vCPUs, summing to 72 min.", "BoltzTraP2, band interpolation and Boltzmann transport, 7 runs (29 atoms, 8 bands): from 3 s (16 irreducible k-points) to 79 s (2,024 irreducible k-points) on 4 vCPUs (AMD EPYC), summing to 1.9 min.", "BoltzTraP2, band interpolation and Boltzmann transport (29 atoms, 8 bands, 5,456 irreducible k-points): 6.0 min on 32 vCPUs (AMD EPYC).", "Together these used 22 vCPU-hours."]}}